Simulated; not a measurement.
{"formula": "Ge3N4", "space_group": "P6_3/m", "property": "electric field gradients and quadrupole couplings", "method": {"name": "r²SCAN", "program": "dft", "known_error": "In our tests on 74 crystals, 83 quadrupole couplings of various elements lay typically 10% from the measured ones, and within 25% four times in five, though small ones can be far off."}, "notes": ["The gradients are for atoms at rest. Vzz is the tensor's principal value of largest size. A coupling is the size of eQVzz/h, for the isotope's tabulated quadrupole moment Q (Stone, IAEA, INDC(NDS)-0833, 2021). A site's number counts its element's sites in the structure's order.", "The remaining notes are on the crystal's structure and ground state.", "The gap in r²SCAN is typically 20 to 30% too narrow, by our tests."], "values": {"sites": {"Ge": {"Vzz_1e21_V_per_m2": 2.61, "asymmetry": 0.48, "isotope": "73Ge", "quadrupole_coupling_size_MHz": 12.4, "highest_NQR_line_MHz": 2.03}, "N1": {"Vzz_1e21_V_per_m2": -8.06, "asymmetry": 0.0, "Vzz_axis": "along c", "isotope": "14N", "quadrupole_coupling_size_MHz": 3.99, "highest_NQR_line_MHz": 2.99}, "N2": {"Vzz_1e21_V_per_m2": -8.07, "asymmetry": 0.07, "Vzz_axis": "at right angles to c", "isotope": "14N", "quadrupole_coupling_size_MHz": 3.99, "highest_NQR_line_MHz": 3.06}}}, "structure": {"cell": {"a": 8.043, "c": 3.08}, "sites": [["Ge", "6h", 0.1713, 0.4063, 0.25], ["N", "2c", "1/3", "2/3", 0.25], ["N", "6h", 0.3306, 0.3028, 0.25]], "relaxed_in": "r²SCAN", "starting_structure": "a calculated one from the Materials Project"}, "ground_state": {"method": "r²SCAN", "program": "dft", "energy_above_hull_meV_per_atom": 0, "magnetic_order": "none"}, "notes_on_the_results": {"notes": ["By Löwdin's projections, N1's p orbital along the axis of Vzz holds 1.73 electrons, and the two across it 1.37 each on average; N2's p orbital along the axis of Vzz holds 1.74 electrons, and the two across it 1.37 each on average. These counts move charge from anions to cations, so they compare only between sites with like neighbours, and to about 0.03 electron. They can explain a change of tens of percent in a gradient, but no smaller one."]}, "run_times": {"this_property": ["r²SCAN single point with electric field gradients (14 atoms, 300 k-points): 12 s on 4 vCPUs (Intel Xeon).", "r²SCAN single point (14 atoms, 300 k-points): 12 s on 4 vCPUs (AMD EPYC).", "Together these used 96 vCPU-seconds."]}}